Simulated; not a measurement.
{"fragment": "OOH", "formula": "HO2", "covered_by": "(Cp)*, 4 in the cell, or 2.3 a nm²", "abbreviations": {"Cp": "cyclopentadienyl, C5H5"}, "face": "Mo(110)", "about": "Part of a network of reactions for the thermal atomic layer deposition of Mo on itself. The slab was cut from the crystal at rev-vdW-DF2's lattice (a = 3.149 Å), and is 6.7 Å thick, with its lowest 50% of atoms held. In rev-vdW-DF2's tests of this slab with Cl, CO and an adatom, a finer k-mesh than the energies' moved an energy of adsorption by up to 0.03 eV (1.5%), a wider cell (where the site was the same) by 0.02 eV (0.8%), and more held layers by 0.02 eV (0.9%), where the percentages are of those energies' mean size. ", "method": "Plane-wave PAW DFT in our DFT code. rev-vdW-DF2 made the structures and vibrations, from starts that learned potentials proposed, and r²SCAN+rVV10, optB88-vdW and RPBE are single points on those structures. optB88-vdW is close kin to rev-vdW-DF2, so their agreement shows little. RPBE has no dispersion, so it binds large fragments too weakly, to the slab and to each other. A star marks what is adsorbed. Energies are electronic, with no zero-point energy unless they say so. PET-MAD ran with D3 dispersion. The slab is Mo100, with its lowest 50 atoms held, in a cell of 1.75 nm² by 22.5 Å, with a dipole correction. Its k-mesh is 2×2 shifted for structures and 3×3 for energies, which are extrapolated from a Gaussian smearing of 0.2 eV. Each energy had a search for lower electronic states. rev-vdW-DF2's also tested for a magnet, and the other methods have spin only where it found one. In a bond or a structure the slab's atoms are marked (s) and the layer's (l), and z is from the slab's highest atom under the layer alone. Atoms count as bonded within 1.22 times the sum of their covalent radii plus 0.1 Å, and hollows of different stacking aren't told apart. The layer's copies are spectators, and whatever the equation names is added to them. Every structure has that same count, which stay whole on the slab but are arranged anew, and its energy is taken against the layer alone, as its own search arranged it, which needn't be the lowest way. What is added can squeeze the spectators into the rest of a small cell, which can cost more than on a wide face at this coverage. Only a metal atom that is added, bare or in a complex, may bond to spectators, and not if one of its ligands is their like. Any other bond to one counts as another species, and so as another step. Whether such a layer would form, or last at a process's temperature, isn't tested here.", "the_layer_alone_in_rev-vdW-DF2": {"copies_by_their_bonds": {"C to 1 Mo; C to 2 Mo (×4)": 4}}, "known_errors": ["Against 9 binding energies of H, O and small molecules on Ru, Rh and Ir, derived from measurements, the mean absolute error was 0.33 eV (29% of the mean size) in rev-vdW-DF2, 0.49 (43%) in r²SCAN+rVV10, 0.33 (29%) in optB88-vdW and 0.29 (25%) in RPBE. In rev-vdW-DF2, all of them were too strong. RPBE's error is mostly that of NH₃ and two alkanes, which it binds too weakly or not at all. In rev-vdW-DF2, 7 differences between them of over 0.2 eV (0.61 on average) were 25% off, and 100% had the right sign. So rev-vdW-DF2 missed our pass mark (0.2 eV and 25%, with differences under 50% off and 85% right in sign). Trends between faces are barely tested. No measured case had a halogen, a precursor or a large ligand, or was on Mo or a compound.", "That check is of clean faces. Among spectators only two values were checked, water's binding among O on Ru and CO's barrier to burning among O on Rh (with 0.44 of a layer, against the measured 0.5), and the mean absolute error was 0.18 eV (20% of the mean size) in rev-vdW-DF2, 0.33 (37%) in r²SCAN+rVV10, 0.18 (21%) in optB88-vdW and 0.27 (30%) in RPBE. These are too few for a pass.", "A lower arrangement may exist. A fragment that is no step's reactant has seldom had such a start.", "Of 161 random states and tops on covered faces, a search twice as long from another seed found one lower by over 0.1 eV for 29 (18%), by 1.12 eV at most, and only a higher one for 25. It found one for 1 of the 2 that had none.", "In 14 random cases with no spin in the narrower cells, VASP's r²SCAN+rVV10 gave the saddles' heights over their two ends within 0.008 eV of this program's on average (1.0% of their mean size), and 0.04 eV at worst."], "search": "The learned potential PET-MAD relaxed 56 starts, and then 48 changes to the lowest. Some were set aside, as it broke up (54 starts); a spectator broke up (1 start). Another learned potential relaxed the lowest again. DFT relaxed 3 of the proposed structures.", "outcome": "No minimum was found in which it and the layer both stay whole, with no bond between them that would count as another species. In rev-vdW-DF2 the lowest of the starts that broke gave OH* + O*.", "run_times": ["a search for a fragment's layers with the learned potential PET-MAD (190 atoms): 2,971 s on 16 vCPUs (AMD EPYC).", "anneals by molecular dynamics, and relaxations with a learned potential, and not DFT (140 atoms): 164 s on one shared H100.", "relaxations with a learned potential, and not DFT, 2 runs (140 to 143 atoms): 1 to 3 s each on one shared H100.", "rev-vdW-DF2 relaxation of a slab in our DFT code, 7 runs (140 to 143 atoms): 162 to 1,785 s each on 16 vCPUs (AMD EPYC, Intel Xeon).", "rev-vdW-DF2 single point on a slab in our DFT code, with a search for lower electronic states, 3 runs (140 atoms): 57 to 584 s each on 16 vCPUs (AMD EPYC).", "a search for a fragment's poses with the learned potential PET-MAD (103 atoms): 160 s on 16 vCPUs (AMD EPYC).", "a search for a fragment's poses among spectators with the learned potential PET-MAD (143 atoms): 906 s on 16 vCPUs (AMD EPYC).", "r²SCAN+rVV10 single point on a slab in our DFT code, with a search for lower electronic states (140 atoms): 674 s on 16 vCPUs (Intel Xeon).", "optB88-vdW single point on a slab in our DFT code, with a search for lower electronic states (140 atoms): 139 s on 16 vCPUs (AMD EPYC).", "RPBE single point on a slab in our DFT code, with a search for lower electronic states (140 atoms): 93 s on 16 vCPUs (AMD EPYC)."]}